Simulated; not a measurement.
{"formula": "ZrTi2Ni3PdAs4", "space_group": "Pm", "property": "plasma frequency and Fermi velocity", "method": {"name": "r²SCAN", "program": "The DFT code and BoltzTraP2 26.3.1", "known_error": "In our tests on 28 metals, its plasma frequencies missed the measured ones by 13% in the median and were mostly too high, most of all in the magnets Fe and FeSn, at 1.7 and 2.6 times the measured."}, "notes": ["BoltzTraP2 interpolated the bands from 341 irreducible k-points. The sums over the Fermi surface are at 300 K, without spin–orbit coupling. The plasma frequency is Drude's, unscreened. All electrons are taken to have one mean free path λ, which isn't calculated. Correlations that make electrons heavier are left out."], "caution": "Some of these results are doubtful; see the notes after them.", "structure": {"cell": {"a": 6.327, "b": 3.746, "c": 7.279, "beta": 90.7}, "sites": [["Zr", "1a", 0, 0, 0], ["Ti", "1a", 0.4994, 0, 0.1425], ["Ti", "1b", 0.5583, 0.5, 0.5029], ["Ni", "1a", 0.8852, 0, 0.3757], ["Ni", "1b", 0.1699, 0.5, 0.2682], ["Ni", "1b", 0.6772, 0.5, 0.88], ["Pd", "1a", 0.4058, 0, 0.755], ["As", "1a", 0.2657, 0, 0.437], ["As", "1a", 0.7992, 0, 0.6838], ["As", "1b", 0.2964, 0.5, 0.9594], ["As", "1b", 0.7829, 0.5, 0.2023]], "relaxed_in": "r²SCAN", "starting_structure": "a calculated one from the Open Quantum Materials Database"}, "values": {"plasma_frequency_eV": 1.22, "rms_fermi_velocity_1e5_m_per_s": 2.32, "resistivity_times_mean_free_path_1e-16_ohm_m2": 82.8, "lowest_plasma_frequency_eV": 1.06, "highest_plasma_frequency_eV": 1.39, "resistivity_times_mean_free_path_along_best_axis_1e-16_ohm_m2": 64.5, "resistivity_times_mean_free_path_along_worst_axis_1e-16_ohm_m2": 114}, "ground_state": {"method": "r²SCAN", "program": "dft", "energy_above_hull_meV_per_atom": 49, "magnetic_order": "none"}, "notes_on_the_results": {"notes": ["The plasma frequency is 1.39 eV at 18° from [101], 1.18 along b and 1.06 at 10° from [10−1], with a root mean square of 1.22. On their own k-mesh, these sums have 0.17 states per eV and atom at the Fermi level.", "The resistivity times λ is 64.5 × 10⁻¹⁶ Ω m² at 16° from [101], 83.6 along b and 114 at 8° from [10−1], with a harmonic mean of 82.8.", "In this method it has few carriers, whose number rests on a slight overlap of the bands, so these figures are only rough."]}, "run_times": {"this_property": ["r²SCAN single point with band energies, 3 runs (11 atoms, 270 k-points): from 30 s (bands at 124 k-points) to 46 s (bands at 341 k-points) on 16 vCPUs (Intel Xeon), summing to 1.9 min.", "BoltzTraP2, band interpolation and Boltzmann transport, 2 runs (11 atoms, 4 bands): 2 s (124 irreducible k-points) and 3 s (341 irreducible k-points) on 4 vCPUs (AMD EPYC).", "Together these used 30 vCPU-minutes."]}}